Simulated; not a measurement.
{"material": "amorphous Ge₃₁S₃₆Se₃₃", "nominal_atomic_percent": {"Ge": 31.0, "S": 36.0, "Se": 33.0}, "how_its_cells_were_made": "A learned potential (a NEP) cooled 6 melts of about 100 atoms (starting temperature 1200 K) at 0.7 K/ps, under 0.3 GPa, and another, PET-MAD, annealed them. VASP, in r²SCAN+rVV10 without spin, then relaxed each glass's atoms and volume at 0 K. The melts were cooled under a load, which was chosen to bring six trial glasses near their measured densities. So fast a quench leaves more disorder than a real glass has, and the composition may really crystallise or unmix.", "cells": 6, "density": {"method": "The volume that VASP's r²SCAN+rVV10 gave after the learned potential's quench.", "known_error": "It was about 4% under the measured density in 32 chalcogenide glasses and films.", "g_per_cm3": 3.32}, "thermal_conductivity": {"method": "Calculated by the harmonic theory of Allen and Feldman, in r²SCAN+rVV10 without spin, by our plane-wave PAW DFT code. That relaxed each cell's atoms again at its volume, to 0.003 eV/Å, and found its force constants by perturbation theory, at 300 eV and Γ. They were interpolated to 4×4×4 wavevectors, with the long-ranged forces of the Born charges. A mode's diffusivity sums its couplings to the others by the heat flux, and we gave that sum's delta function a Gaussian's standard deviation of 0.52 to 0.55 meV, which is four spacings of the lower half of the modes. The modes have Bose–Einstein statistics, and the structure is frozen at every temperature. Anharmonicity, the long free paths of sound waves, any electrons' heat and a film's interfaces are left out.", "known_error": "It usually reads low, and it failed its check on changes. For about 35 chalcogenide glasses and films at room temperature, it gave a median of about 0.75 of the measured value, and 0.6 to 1.15 for eight in ten. Most bulk selenides read about 0.7, as did Ge₂Sb₂Te₅, the best-measured film, while one laboratory's films and two Te-rich glasses mostly read high. It followed the changes among bulk Ge–Ga–Se glasses, but among like tellurides it did worse than assuming none. Other temperatures are unchecked, and many such glasses soften or crystallise below 600 K.", "numerical_tests": "In tests on about ten chalcogenide cells, another k-point moved the value at 300 K by up to 4%, and the recommended 500 eV by about 1% at most. Leaving out the Born charges' forces lowered it by 2 to 6%. VASP's force constants, with our own sum, gave 7% more in one cell. Twice the atoms moved GeSe₂'s by −1 ± 3%.", "at_300_k_w_per_m_k": 0.162, "its_standard_error_over_the_cells": 0.007, "by_cell_at_300_k_w_per_m_k": {"1": 0.178, "2": 0.186, "3": 0.15, "4": 0.144, "5": 0.156, "6": 0.159}, "thermal_diffusivity_at_300_k_mm2_per_s": 0.129, "by_temperature_w_per_m_k": {"100 K": 0.137, "150 K": 0.15, "200 K": 0.156, "250 K": 0.16, "300 K": 0.162, "400 K": 0.165, "500 K": 0.166, "600 K": 0.166}}, "minimum_thermal_conductivity": {"method": "Cahill and Pohl's formula, for comparison, with the speeds of sound from Voigt's averages of VASP's r²SCAN+rVV10 elastic constants. For those a learned potential proposed how the ions follow a strain.", "known_error": "It reads high. For about 35 chalcogenides, the value at 300 K was a median 1.3 times the measured one, and 1.1 to 2.1 for eight in ten. Such cells' Young's moduli average about 14% under the measured ones, so the speeds are probably a little low.", "longitudinal_and_transverse_speeds_km_per_s": [2.39, 1.3], "at_300_k_w_per_m_k": 0.28, "at_high_temperature_w_per_m_k": 0.29}, "thermodynamics": {"method": "Our harmonic sums over the same r²SCAN+rVV10 modes of our DFT code, at constant volume.", "known_error": "They weren't checked against measurements. They leave out anharmonicity, expansion, the glass transition and the configurational entropy.", "heat_capacity_j_per_g_k": {"100 K": 0.238, "150 K": 0.302, "200 K": 0.34, "250 K": 0.363, "300 K": 0.377, "400 K": 0.392, "500 K": 0.4, "600 K": 0.404}, "vibrational_entropy_at_300_k_j_per_k_and_mole_of_atoms": 34.7, "zero_point_energy_mev_per_atom": 36.4}, "vibrations": {"method": "Our sums over the same harmonic r²SCAN+rVV10 modes and Allen–Feldman diffusivities of our DFT code, with the cells pooled. A participation ratio is 1 where all atoms share a mode's energy equally.", "known_error": "They weren't checked against measurements. In four cells of various glasses, VASP's wavenumbers agreed within about 5 cm⁻¹ (root mean square). So small a cell describes the lowest band poorly, and overstates a localised mode's participation ratio.", "columns": ["per cent of the modes", "their mean diffusivity in mm²/s", "per cent of the conductivity at 300 K", "their mean participation ratio at Γ", "per cent of the infrared intensity at Γ, by the Born charges of every cell"], "by_wavenumber_per_cm": {"0 to 50": [11.2, 0.367, 34.9, 0.39, 0.3], "50 to 100": [19.3, 0.206, 33.6, 0.42, 1.6], "100 to 150": [16.9, 0.12, 16.8, 0.37, 4.3], "150 to 200": [9.0, 0.064, 4.7, 0.21, 4.6], "200 to 250": [7.6, 0.016, 0.9, 0.1, 7.4], "250 to 300": [10.2, 0.032, 2.4, 0.13, 17.8], "300 to 350": [7.1, 0.029, 1.4, 0.08, 20.3], "350 to 400": [12.3, 0.053, 4.3, 0.13, 34.3], "400 to 450": [6.0, 0.026, 1.0, 0.09, 9.2], "450 to 500": [0.2, 0.0, 0.0, 0.02, 0.1], "500 to 550": [0.2, 0.0, 0.0, 0.02, 0.2]}}, "dielectric_response": {"method": "Perturbation theory in r²SCAN+rVV10 by our DFT code, on one shifted k-point, with the ions' part from the harmonic modes at Γ. One soft mode can dominate that part in a cell, so these are medians over every cell.", "known_error": "These weren't checked against measurements, and defect levels in a quenched cell's gap can inflate them. In 99 chalcogenide cells the electronic constant was a median 6% above that of a method in VASP, and the static one 9%. In cell 1, the program warned that the k-points may be too few for this response.", "electronic_dielectric_constant": 4.98, "static_dielectric_constant": 6.76, "mean_born_charges_e": {"Ge": 2.43, "S": -1.32, "Se": -0.87}}, "run_times": ["r²SCAN+rVV10 relaxation, perturbation theory with a field and Allen–Feldman sums in our DFT code, 6 runs (100 atoms): 702 to 1,074 s each on 16 vCPUs (AMD EPYC)."]}